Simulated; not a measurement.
{"formula": "AgCd2GaS4", "space_group": "Pmn2_1", "property": "point defect", "of": {"defect": "Cd on Ag's site"}, "method": {"name": "r²SCAN supercell at one k-point, searched from several starting structures in PBEsol, corrected for its size, and set against HSE06's band edges", "program": "VASP 6.6.1, with our DFT code for the band edges and the permittivity, and pydefect 0.10.1 for the correction", "known_error": "This sort of defect wasn't checked systematically, but donors' levels deeper than 0.1 eV were 0.4 eV from measured ones on average, and anion vacancies' 0.6 eV; formation energies were 0.5 eV off for Schottky and Frenkel pairs, nearly all in halides, and a like calculation of neutral oxygen vacancies was 0.8 eV off."}, "notes": ["Charges from +1 to −1 were calculated, in a supercell of 48 atoms whose images lie 9.6 Å apart. There, at one mean-value k-point, away from Γ, VASP relaxed seven defect structures with PBEsol, and then, with r²SCAN, the best at each charge that the defect held. A relaxation stops, often at its first step in the second functional, once it is predicted to gain under 4 meV more in the first or 8 meV in the second, and that gain is counted. One that runs out of steps may have up to 50 meV left. The size correction (after Kumagai and Oba) uses a static permittivity of 8.8 to 9.2 by axis.", "A DX centre isn't ruled out, since the search has missed that deep state of charge −1 in other such donors. Only the nearest neighbours are listed, so longer bonds may be left out.", "The remaining notes are on the crystal's structure and ground state.", "r²SCAN puts Cu's and Ag's filled d levels too high, so such a compound's gap is typically 0.6 to 1.1 eV too narrow, and can close."], "caution": "Some of these results are doubtful; see the notes after them.", "structure": {"cell": {"a": 8.178, "b": 6.926, "c": 6.631}, "sites": [["Ag", "2a", 0, 0.1596, 0], ["Cd", "4b", 0.2472, 0.3239, 0.496], ["Ga", "2a", 0, 0.8228, 0.4998], ["S", "2a", 0, 0.1338, 0.6146], ["S", "2a", 0, 0.8201, 0.1557], ["S", "4b", 0.2324, 0.6749, 0.6125]], "relaxed_in": "r²SCAN", "starting_structure": "a measured one from the Crystallography Open Database"}, "values": {"host_band_gap_eV": 2.22, "stable_charges": [1, 0], "further_charges_may_be_stable": true, "transition_levels": [{"charges": "+1/0", "above_valence_band_eV": 2.19, "below_conduction_band_eV": 0.03, "kind": "shallow donor"}], "formation_energy_with_fermi_level_at_valence_band_top_eV": {"+1": -1.28, "0": 0.91}, "formation_energy_with_fermi_level_in_mid_gap_eV": -0.17, "growth_for_these_energies": {"favours_the_defect": "most", "chemical_potentials_from_elements_at_0_K_eV": {"Cd": -0.84, "Ag": 0.0}, "in_equilibrium_with": ["elemental Ag", "solid CdS from the Materials Project", "solid CdGa₂S₄ from the Materials Project"]}, "opposite_growth": {"chemical_potentials_from_elements_at_0_K_eV": {"Cd": -1.59, "Ag": -0.17}, "in_equilibrium_with": ["solid AgGaS₂ from the Materials Project", "solid AgS₂ (structure by analogy)", "solid Ag₂S from the Materials Project"], "adds_to_formation_energy_eV": 0.58}}, "ground_state": {"method": "r²SCAN", "program": "our DFT code", "energy_above_hull_meV_per_atom": 0, "magnetic_order": "none"}, "notes_on_the_results": {"notes": ["Aligned by the mean electrostatic potential, HSE06's valence-band top lies 0.45 eV below r²SCAN's, and its conduction-band bottom 0.21 eV above r²SCAN's, whose gap is 1.57 eV with the supercell's settings. Unless it is said below, a deep level stays put while those edges move, so its depth changes by that edge's shift.", "The level (+1/0) is shallow: no deeper state of its electron was found by a search that began in PBEsol, and a hydrogen-like model with a calculated band mass of 0.18 free-electron masses binds it by roughly 0.03 eV.", "At a charge of +1, it has 4 S at 2.54 to 2.57 Å, where Ag had 4 S at 2.57 Å.", "With the Fermi level at the valence-band top, the formation energy is 5.06 eV at a charge of −1. By these runs that charge is never stable, and in a larger cell the defect may not keep it.", "With the Fermi level less than 1.28 eV above the valence-band top its energy is below zero, so it would form until it had pushed the Fermi level back."]}, "run_times": {"this_property": ["Our DFT code, r²SCAN single point (16 atoms, 36 k-points): 11 s on 4 vCPUs (AMD EPYC).", "Our DFT code, HSE06 single point (16 atoms, 36 k-points): 1.9 min on 16 vCPUs (AMD EPYC).", "Our DFT code, r²SCAN single point with band energies (16 atoms, 54 k-points, bands at 4 k-points): 26 s on 4 vCPUs (AMD EPYC).", "Our DFT code, r²SCAN DFPT Γ-point phonons, permittivity and Born charges with their ground state (16 atoms, 48 k-points, 180-point k-mesh for the density and further k-points of its own for the field's response): 3.2 min on 16 vCPUs (AMD EPYC).", "pydefect, finite-size charge corrections, 8 runs: 2 to 3 s each on 4 vCPUs (AMD EPYC), summing to 23 s.", "Its runs, timed or not, include those on the perfect crystal, and any on an element, but not those behind its hull of competing phases."]}}